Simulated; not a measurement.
{"subject": "A step of wet etching: the Si–Ge bond of SiF₃–Ge(GeH₃)₃, attacked in water by HO₂⁻, as an oxidant, with 3 further water molecules", "context": "The cluster is a free molecule that stands for one site of SiGe, with no lattice to hold it. The etchant is met in the SC-1 clean. Clusters and etchants are crossed systematically, so this needn't be a workable etch, and one step's rate isn't a film's etch rate.", "cluster_smiles": "F[Si:1](F)(F)[Ge:2]([GeH3])([GeH3])[GeH3]", "etchant_smiles": "[O-:3][OH:4]", "numbered_atoms": "1 is the centre, 2 leaves it, and 3 or an atom like it attacks, and parts from 4. Protons on N, O, S and halogens are free to move, so the names are of the starting forms.", "total_charge": -1, "method": {"search": "A learned potential (OrbMol-v2), with a correction for the solvent that we fitted to DFT, searched at random for the complexes, intermediates and saddles, with protons passing directly or by way of the other molecules. It kept only paths on which the named etchant breaks the named bond, though a water may bind the centre too, and which leave the cluster's other bonds whole. So an attack by another of the molecules, on another bond or on a capping group may be faster. Most of that search ran on a quicker network that we taught to copy the potential, which then refined the lowest. All structures are closed shells, so no path by way of radicals, or of the solid's own electrons and holes, was searched.", "structures_and_vibrations": "B3LYP-D4 in PySCF, in a C-PCM continuum of water with SMD's radii (but at least 2 Å for metals), then converged the lowest candidates, followed each saddle downhill to both its ends by relaxations in short steps, and gave the vibrations, by differences of its forces. Its basis is def2-SVP on H to F, and def2-TZVP on heavier atoms without the main groups' f functions, with diffuse functions on N, chalcogens and halogens. Every structure, vibration and energy here is from DFT or beyond. ", "energies": "Final energies are single points by PySCF, in the def2-TZVPD basis with density fitting, in SMD's continuum of water at 25 °C, with SMD18's radii for Br and I and at least 2 Å for each metal. Elements past Kr have def2's scalar-relativistic core potentials, and there is no other relativity, no spin–orbit coupling and no counterpoise correction. The second continuum is C-PCM, with 1.2 times the van der Waals radii (1.32 Å for H, and at least 2.4 Å for metals) and no surface tensions. The values in a vacuum are on the same structures. There most ions with two or more negative charges don't bind their last electrons, which only the basis holds in.", "charges_and_bond_orders": "Charges, Wiberg's bond orders (both in intrinsic atomic orbitals) and frontier levels are ωB97M-V's in SMD. Atoms are numbered by their lines in that point's own structure, and angles are in degrees.", "free_energies": "A free energy adds to each method's energy the zero-point and thermal terms of a rigid rotor and harmonic oscillator, with Grimme's free-rotor entropy for soft modes, at 1 mol/L. Each state is the lowest arrangement that was found for it, with no symmetry number or entropy of conformers, so values are for one bond. Changes of conformer and of hydrogen bonds, the moves of protons away from an intermediate's centre or within the reactants' and products' complexes, and a metal's uptake of water are all taken to be fast.", "barriers_and_rates": "The barrier is the largest rise in free energy along the path, from the separate reactants, their complex, or any intermediate that is reached before that rise's top. B3LYP-D4, with estimated thermal terms, judges which minima off the path are so reached. But where such a minimum seemed deep enough to raise the barrier, and its way in lay within about 30 kJ/mol of that top, ωB97M-V at 25 °C settles it for all methods. Every method's barrier is along the path that is lowest by ωB97M-V, which needn't be its own lowest. Rates are Eyring's, with no tunnelling or recrossing. The continuum is that of pure water at 25 °C at every temperature, which is a rough stand-in for a hot or concentrated bath, and its own entropy is counted in the energy. Bringing molecules together costs a gas's entropy here, so a barrier from the separate reactants probably grows too fast with temperature, by roughly 15 kJ/mol in 100 K, and these rates give no reliable activation energy."}, "known_errors": "These calculations missed their check against measurements, in every method. On 31 measured rates of molecules in water, ωB97M-V's barriers are 13 kJ/mol (17%) off on average, which is over a hundredfold in rate. It orders 49 of 53 clearly different pairs of molecules' rates rightly, but its differences are about as far off as the measured ones are large. Against 19 etch rates of Si, Ge and their compounds, each taken as one site's barrier, it's 27 kJ/mol (30%) off, and orders only 16 of 21 clear pairs rightly, so it doesn't predict selectivities. Its 22 activation energies are 30 kJ/mol (51%) too low on average. No molecule tested an oxidation, fluoride's attack on Si, or any bond of Si or Ge but Si–O, and nothing tested HfO₂, ZrO₂, a low-k film or any III–V compound but AlN. For bonds of Ge, ωB97M-V rightly makes SiGe slower than Si in TMAH, but with a barrier 40 kJ/mol (46%) too high. That of Ge in H₂O₂ is 57 (83%) too high, which wrongly makes it slower than Si there, though it really etches far faster. In our oxidations by peroxides, ωB97M-V is on average 14 kJ/mol (about 12% of the barrier) above CCSD(T) at 100 highest saddles whose O–O is over 1.7 Å, by up to 49, but on average level with it at 292 shorter ones. So a barrier with a long O–O is probably too high, and its choice between two mechanisms with unlike O–O lengths is unreliable. The products' complex is the lowest oxidised form that was found, which may lie further steps beyond the last saddle. In our own tests, three new searches in place of the one, with an earlier and less thorough way of following them up, moved 102 barriers by 4 kJ/mol (6%) on average, 13 of them by over 10, and by at most 26. Converging and vibrating the structures again in a triple-zeta basis on every atom moved 21 smaller cases' barriers by 1.2 kJ/mol (1.4%) on average, and by at most 4. The forces leave out the grid's response. Adding it, on a finer grid, moved 34 structures' free energies by 0.3 kJ/mol on average (0.4% of a typical barrier), and by at most 3.", "separate_reactants": {"about": "The zero of every level is the cluster alone at 1 mol/L, and the etchant together with its waters at 1 mol/L, each in the continuum. The etchant's waters are arranged as in a further search, for forms with fewer hydrogen bonds, whose softer vibrations lower the free energy. ", "cluster": {"centre": "Si2", "centre's_charge": 1.72, "centre's_neighbours": [{"atoms": "Si2–Ge5", "group": "Ge(Ge)(Ge)(Ge), which leaves", "length_ang": 2.363, "bond_order": 0.94, "charge": -0.24}, {"atoms": "Si2–F1", "group": "F", "length_ang": 1.61, "bond_order": 0.64, "charge": -0.58, "hydrogen_bonds_accepted": 0, "angle_from_the_leaving_atom": 115}, {"atoms": "Si2–F3", "group": "F", "length_ang": 1.61, "bond_order": 0.64, "charge": -0.58, "hydrogen_bonds_accepted": 0, "angle_from_the_leaving_atom": 114}, {"atoms": "Si2–F4", "group": "F", "length_ang": 1.61, "bond_order": 0.64, "charge": -0.58, "hydrogen_bonds_accepted": 0, "angle_from_the_leaving_atom": 115}], "highest_filled_eV": -9.524, "lowest_empty_eV": 0.9, "imaginary_modes_counted_as_real_per_cm": ["24i"]}, "etchant_with_its_waters": {"molecules": "HO₂⁻ + 3 H₂O", "highest_filled_eV": -8.871, "imaginary_modes_counted_as_real_per_cm": ["54i"]}}, "mechanism": "oxidation in several steps", "lowest_path_found": [{"point": "the reactants' complex", "molecules": "Ge₄SiH₉F₃ + HO₂⁻ + 3 H₂O", "free_energy_at_25_C_kJ_per_mol": {"ωB97M-V": 32.3, "PBE0-D3(BJ)": 37.9, "r²SCAN-D4": 31.2, "LC-ωPBE-D3(BJ)": 37.7, "ωB97M-V in C-PCM": 36.1}, "energy_without_thermal_terms_by_ωB97M-V_kJ_per_mol": -31.3, "centre": "Si2", "centre's_charge": 1.69, "centre's_neighbours": [{"atoms": "Si2–Ge5", "group": "Ge(Ge)(Ge)(Ge), which leaves", "length_ang": 2.369, "bond_order": 0.93, "charge": -0.22}, {"atoms": "Si2–F1", "group": "F", "length_ang": 1.608, "bond_order": 0.64, "charge": -0.57, "hydrogen_bonds_accepted": 0, "angle_from_the_leaving_atom": 118}, {"atoms": "Si2–F3", "group": "F", "length_ang": 1.611, "bond_order": 0.64, "charge": -0.57, "hydrogen_bonds_accepted": 0, "angle_from_the_leaving_atom": 119}, {"atoms": "Si2–F4", "group": "F", "length_ang": 1.624, "bond_order": 0.62, "charge": -0.59, "hydrogen_bonds_accepted": 0, "angle_from_the_leaving_atom": 108}]}, {"point": "held point 1", "what": "No lower saddle was found for this part, in which Si2–O9 forms. In its place this is the structure relaxed with Si2–O9 held apart, from which DFT falls to the bonded side when it's let go.", "force_left_on_that_bond_eV_per_ang": 0.08, "free_energy_at_25_C_kJ_per_mol": {"ωB97M-V": 38.1, "PBE0-D3(BJ)": 41.2, "r²SCAN-D4": 35.4, "LC-ωPBE-D3(BJ)": 43.3, "ωB97M-V in C-PCM": 43.2}, "energy_without_thermal_terms_by_ωB97M-V_kJ_per_mol": -31.7, "centre": "Si2", "centre's_charge": 1.71, "centre's_neighbours": [{"atoms": "Si2–Ge5", "group": "Ge(Ge)(Ge)(Ge), which leaves", "length_ang": 2.368, "bond_order": 0.93, "charge": -0.23}, {"atoms": "Si2–F1", "group": "F", "length_ang": 1.61, "bond_order": 0.64, "charge": -0.57, "hydrogen_bonds_accepted": 0, "angle_from_the_leaving_atom": 115}, {"atoms": "Si2–F3", "group": "F", "length_ang": 1.607, "bond_order": 0.65, "charge": -0.57, "hydrogen_bonds_accepted": 0, "angle_from_the_leaving_atom": 116}, {"atoms": "Si2–F4", "group": "F", "length_ang": 1.613, "bond_order": 0.64, "charge": -0.58, "hydrogen_bonds_accepted": 0, "angle_from_the_leaving_atom": 112}, {"atoms": "Si2–O9", "group": "O(O)", "length_ang": 3.367, "bond_order": 0, "charge": -0.59, "hydrogen_bonds_accepted": 2, "angle_from_the_leaving_atom": 75}]}, {"point": "intermediate 1", "what": "an adduct", "molecules": "Ge₄SiH₁₀O₂F₃⁻ + 3 H₂O", "free_energy_at_25_C_kJ_per_mol": {"ωB97M-V": -40.0, "PBE0-D3(BJ)": -35.3, "r²SCAN-D4": -45.3, "LC-ωPBE-D3(BJ)": -32.2, "ωB97M-V in C-PCM": -50.6}, "energy_without_thermal_terms_by_ωB97M-V_kJ_per_mol": -123.4, "centre": "Si2", "centre's_charge": 1.72, "centre's_neighbours": [{"atoms": "Si2–Ge5", "group": "Ge(Ge)(Ge)(Ge), which leaves", "length_ang": 2.417, "bond_order": 0.81, "charge": -0.23}, {"atoms": "Si2–F1", "group": "F", "length_ang": 1.648, "bond_order": 0.59, "charge": -0.61, "hydrogen_bonds_accepted": 0, "angle_from_the_leaving_atom": 128}, {"atoms": "Si2–F3", "group": "F", "length_ang": 1.644, "bond_order": 0.59, "charge": -0.6, "hydrogen_bonds_accepted": 0, "angle_from_the_leaving_atom": 124}, {"atoms": "Si2–F4", "group": "F", "length_ang": 1.704, "bond_order": 0.5, "charge": -0.64, "hydrogen_bonds_accepted": 0, "angle_from_the_leaving_atom": 89}, {"atoms": "Si2–O9", "group": "O(O)", "length_ang": 1.763, "bond_order": 0.55, "charge": -0.56, "hydrogen_bonds_accepted": 1, "angle_from_the_leaving_atom": 84}]}, {"point": "saddle 1", "what": "Between the two ends of its descents, Ge5–O9 forms, Si2–Ge5 breaks, O9–O10 breaks and H28 moves from O13 to O10.", "unstable_mode_per_cm": "422i", "that_mode_mostly_changes": ["O9–O10", "Ge5–O9"], "free_energy_at_25_C_kJ_per_mol": {"ωB97M-V": -3.4, "PBE0-D3(BJ)": -16.9, "r²SCAN-D4": -51.1, "LC-ωPBE-D3(BJ)": 23.1, "ωB97M-V in C-PCM": -16.4}, "energy_without_thermal_terms_by_ωB97M-V_kJ_per_mol": -79.5, "centre": "Si2", "centre's_charge": 1.84, "centre's_neighbours": [{"atoms": "Si2–Ge5", "group": "Ge(Ge)(Ge)(Ge), which leaves", "length_ang": 2.543, "bond_order": 0.56, "charge": -0.18}, {"atoms": "Si2–F1", "group": "F", "length_ang": 1.648, "bond_order": 0.58, "charge": -0.61, "hydrogen_bonds_accepted": 0, "angle_from_the_leaving_atom": 171}, {"atoms": "Si2–F3", "group": "F", "length_ang": 1.639, "bond_order": 0.58, "charge": -0.6, "hydrogen_bonds_accepted": 0, "angle_from_the_leaving_atom": 92}, {"atoms": "Si2–F4", "group": "F", "length_ang": 1.639, "bond_order": 0.57, "charge": -0.6, "hydrogen_bonds_accepted": 0, "angle_from_the_leaving_atom": 91}, {"atoms": "Si2–O9", "group": "O(O)", "length_ang": 1.664, "bond_order": 0.72, "charge": -0.6, "hydrogen_bonds_accepted": 0, "angle_from_the_leaving_atom": 72}], "other_changing_bonds": [{"atoms": "Ge5–O9", "length_ang": 2.577, "bond_order": 0.17}, {"atoms": "O9–O10", "length_ang": 1.661, "bond_order": 0.76}], "other_imaginary_modes_counted_as_real_per_cm": ["18i"]}, {"point": "the products' complex", "molecules": "Ge₄SiH₁₀O₂F₃⁻ + 3 H₂O", "free_energy_at_25_C_kJ_per_mol": {"ωB97M-V": -496.5, "PBE0-D3(BJ)": -468.6, "r²SCAN-D4": -487.1, "LC-ωPBE-D3(BJ)": -487.6, "ωB97M-V in C-PCM": -506.7}, "energy_without_thermal_terms_by_ωB97M-V_kJ_per_mol": -582.8, "centre": "Si2", "centre's_charge": 1.97, "centre's_neighbours": [{"atoms": "Si2–Ge5", "group": "Ge(Ge)(Ge)(Ge)(O), which leaves", "length_ang": 3.155, "bond_order": 0, "charge": 0.46}, {"atoms": "Si2–F1", "group": "F", "length_ang": 1.697, "bond_order": 0.5, "charge": -0.65, "hydrogen_bonds_accepted": 0}, {"atoms": "Si2–F3", "group": "F", "length_ang": 1.646, "bond_order": 0.59, "charge": -0.61, "hydrogen_bonds_accepted": 0}, {"atoms": "Si2–F4", "group": "F", "length_ang": 1.728, "bond_order": 0.48, "charge": -0.64, "hydrogen_bonds_accepted": 0}, {"atoms": "Si2–O10", "group": "O(Ge)", "length_ang": 1.655, "bond_order": 0.71, "charge": -0.95, "hydrogen_bonds_accepted": 1}, {"atoms": "Si2–O11", "group": "OH", "length_ang": 1.682, "bond_order": 0.68, "charge": -0.88, "hydrogen_bonds_accepted": 1}]}], "barrier": {"at_25_C_kJ_per_mol": {"ωB97M-V": 38.1, "PBE0-D3(BJ)": 41.2, "r²SCAN-D4": 35.4, "LC-ωPBE-D3(BJ)": 55.3, "ωB97M-V in C-PCM": 43.2}, "range_over_the_methods_kJ_per_mol": 19.9, "that_range_as_percent_of_ωB97M-V's_barrier": 52, "by_ωB97M-V_it_runs": "from the separate reactants to held point 1", "its_parts_by_ωB97M-V_kJ_per_mol": {"energy_in_a_vacuum": -54.5, "the_continuum": 22.7, "zero_point_energy": 8.4, "thermal_enthalpy": -2.8, "minus_T_times_entropy": 64.2}, "the_same_rise_by_the_structures'_B3LYP-D4_kJ_per_mol": 42.2}, "rates": [{"celsius": 25, "barrier_by_ωB97M-V_kJ_per_mol": 38.1, "log10_of_the_rate_per_second_with_1_mol_per_L_of_etchant": {"ωB97M-V": 6.1, "PBE0-D3(BJ)": 5.6, "r²SCAN-D4": 6.6, "LC-ωPBE-D3(BJ)": 3.1, "ωB97M-V in C-PCM": 5.2}, "log10_of_the_dilute_rate_constant_from_the_separate_reactants_by_ωB97M-V_L_per_mol_s": 6.1}, {"celsius": 80, "barrier_by_ωB97M-V_kJ_per_mol": 49.7, "log10_of_the_rate_per_second_with_1_mol_per_L_of_etchant": {"ωB97M-V": 5.5, "PBE0-D3(BJ)": 5.1, "r²SCAN-D4": 5.9, "LC-ωPBE-D3(BJ)": 4.7, "ωB97M-V in C-PCM": 4.8}}], "another_path": {"mechanism": "oxidation in several steps", "points": ["the reactants' complex", {"point": "held point 2", "what": "No lower saddle was found for this part, in which Si2–O13 forms and H29 moves from O13 to O9. In its place this is the structure relaxed with Si2–O13 held apart, from which DFT falls to the bonded side when it's let go.", "force_left_on_that_bond_eV_per_ang": 0.02, "free_energy_at_25_C_kJ_per_mol": {"ωB97M-V": 38.4, "PBE0-D3(BJ)": 42.0, "r²SCAN-D4": 37.2, "LC-ωPBE-D3(BJ)": 41.9, "ωB97M-V in C-PCM": 50.2}, "energy_without_thermal_terms_by_ωB97M-V_kJ_per_mol": -28.6, "centre": "Si2", "centre's_charge": 1.71, "centre's_neighbours": [{"atoms": "Si2–Ge5", "group": "Ge(Ge)(Ge)(Ge), which leaves", "length_ang": 2.364, "bond_order": 0.93, "charge": -0.24}, {"atoms": "Si2–F1", "group": "F", "length_ang": 1.606, "bond_order": 0.65, "charge": -0.57, "hydrogen_bonds_accepted": 0, "angle_from_the_leaving_atom": 118}, {"atoms": "Si2–F3", "group": "F", "length_ang": 1.614, "bond_order": 0.63, "charge": -0.58, "hydrogen_bonds_accepted": 0, "angle_from_the_leaving_atom": 109}, {"atoms": "Si2–F4", "group": "F", "length_ang": 1.608, "bond_order": 0.64, "charge": -0.57, "hydrogen_bonds_accepted": 0, "angle_from_the_leaving_atom": 116}, {"atoms": "Si2–O13", "group": "OH₂", "length_ang": 3.369, "bond_order": 0, "charge": -0.85, "hydrogen_bonds_accepted": 0, "angle_from_the_leaving_atom": 87}]}, {"point": "intermediate 2", "what": "an adduct", "molecules": "Ge₄SiH₁₀OF₃⁻ + H₂O₂ + 2 H₂O", "free_energy_at_25_C_kJ_per_mol": {"ωB97M-V": -51.5, "PBE0-D3(BJ)": -47.7, "r²SCAN-D4": -51.2, "LC-ωPBE-D3(BJ)": -47.9, "ωB97M-V in C-PCM": -61.5}, "energy_without_thermal_terms_by_ωB97M-V_kJ_per_mol": -140.0, "centre": "Si2", "centre's_charge": 1.71, "centre's_neighbours": [{"atoms": "Si2–Ge5", "group": "Ge(Ge)(Ge)(Ge), which leaves", "length_ang": 2.397, "bond_order": 0.83, "charge": -0.24}, {"atoms": "Si2–F1", "group": "F", "length_ang": 1.767, "bond_order": 0.44, "charge": -0.63, "hydrogen_bonds_accepted": 1, "angle_from_the_leaving_atom": 89}, {"atoms": "Si2–F3", "group": "F", "length_ang": 1.65, "bond_order": 0.59, "charge": -0.6, "hydrogen_bonds_accepted": 0, "angle_from_the_leaving_atom": 121}, {"atoms": "Si2–F4", "group": "F", "length_ang": 1.71, "bond_order": 0.49, "charge": -0.65, "hydrogen_bonds_accepted": 0, "angle_from_the_leaving_atom": 91}, {"atoms": "Si2–O12", "group": "OH", "length_ang": 1.672, "bond_order": 0.71, "charge": -0.89, "hydrogen_bonds_accepted": 1, "angle_from_the_leaving_atom": 123}], "imaginary_modes_counted_as_real_per_cm": ["11i"]}, {"point": "saddle 2", "what": "Between the two ends of its descents, Si2–O9 forms, H25 moves from O9 to O11, H27 moves from O11 to O12 and H28 moves from O12 to O13.", "unstable_mode_per_cm": "576i", "that_mode_mostly_changes": ["O12–H27", "O11–H27"], "free_energy_at_25_C_kJ_per_mol": {"ωB97M-V": 4.7, "PBE0-D3(BJ)": 6.8, "r²SCAN-D4": -13.5, "LC-ωPBE-D3(BJ)": 10.7, "ωB97M-V in C-PCM": -0.3}, "energy_without_thermal_terms_by_ωB97M-V_kJ_per_mol": -79.4, "centre": "Si2", "centre's_charge": 1.73, "centre's_neighbours": [{"atoms": "Si2–Ge5", "group": "Ge(Ge)(Ge)(Ge), which leaves", "length_ang": 2.497, "bond_order": 0.66, "charge": -0.23}, {"atoms": "Si2–F1", "group": "F", "length_ang": 1.709, "bond_order": 0.49, "charge": -0.65, "hydrogen_bonds_accepted": 0, "angle_from_the_leaving_atom": 93}, {"atoms": "Si2–F3", "group": "F", "length_ang": 1.723, "bond_order": 0.49, "charge": -0.65, "hydrogen_bonds_accepted": 0, "angle_from_the_leaving_atom": 87}, {"atoms": "Si2–F4", "group": "F", "length_ang": 1.72, "bond_order": 0.48, "charge": -0.62, "hydrogen_bonds_accepted": 1, "angle_from_the_leaving_atom": 173}, {"atoms": "Si2–O9", "group": "O(O)", "length_ang": 1.835, "bond_order": 0.48, "charge": -0.52, "hydrogen_bonds_accepted": 1, "angle_from_the_leaving_atom": 85}, {"atoms": "Si2–O13", "group": "OH", "length_ang": 1.779, "bond_order": 0.53, "charge": -0.87, "hydrogen_bonds_accepted": 1, "angle_from_the_leaving_atom": 95}], "other_changing_bonds": [{"atoms": "O9–H25", "length_ang": 1.512, "bond_order": 0.19}, {"atoms": "O11–H25", "length_ang": 1.034, "bond_order": 0.65}, {"atoms": "O11–H27", "length_ang": 1.174, "bond_order": 0.45}, {"atoms": "O12–H27", "length_ang": 1.246, "bond_order": 0.39}, {"atoms": "O12–H28", "length_ang": 1.037, "bond_order": 0.64}, {"atoms": "O13–H28", "length_ang": 1.495, "bond_order": 0.2}]}, {"point": "intermediate 3", "what": "an adduct", "molecules": "Ge₄SiH₁₂O₃F₃⁻ + 2 H₂O", "free_energy_at_25_C_kJ_per_mol": {"ωB97M-V": -28.1, "PBE0-D3(BJ)": -18.0, "r²SCAN-D4": -33.3, "LC-ωPBE-D3(BJ)": -16.4, "ωB97M-V in C-PCM": -37.6}, "energy_without_thermal_terms_by_ωB97M-V_kJ_per_mol": -117.3, "centre": "Si2", "centre's_charge": 1.72, "centre's_neighbours": [{"atoms": "Si2–Ge5", "group": "Ge(Ge)(Ge)(Ge), which leaves", "length_ang": 2.473, "bond_order": 0.7, "charge": -0.22}, {"atoms": "Si2–F1", "group": "F", "length_ang": 1.692, "bond_order": 0.51, "charge": -0.64, "hydrogen_bonds_accepted": 0, "angle_from_the_leaving_atom": 94}, {"atoms": "Si2–F3", "group": "F", "length_ang": 1.701, "bond_order": 0.51, "charge": -0.64, "hydrogen_bonds_accepted": 0, "angle_from_the_leaving_atom": 92}, {"atoms": "Si2–F4", "group": "F", "length_ang": 1.701, "bond_order": 0.5, "charge": -0.62, "hydrogen_bonds_accepted": 0, "angle_from_the_leaving_atom": 173}, {"atoms": "Si2–O9", "group": "O(O)", "length_ang": 1.781, "bond_order": 0.55, "charge": -0.58, "hydrogen_bonds_accepted": 0, "angle_from_the_leaving_atom": 82}, {"atoms": "Si2–O11", "group": "OH₂", "length_ang": 1.948, "bond_order": 0.37, "charge": -0.71, "hydrogen_bonds_accepted": 0, "angle_from_the_leaving_atom": 92}]}, {"point": "saddle 3", "what": "Between the two ends of its descents, Si2–O13 breaks.", "unstable_mode_per_cm": "48i", "that_mode_mostly_changes": ["Si2–O13"], "free_energy_at_25_C_kJ_per_mol": {"ωB97M-V": -26.7, "PBE0-D3(BJ)": -18.2, "r²SCAN-D4": -31.3, "LC-ωPBE-D3(BJ)": -16.0, "ωB97M-V in C-PCM": -38.0}, "energy_without_thermal_terms_by_ωB97M-V_kJ_per_mol": -103.8, "centre": "Si2", "centre's_charge": 1.71, "centre's_neighbours": [{"atoms": "Si2–Ge5", "group": "Ge(Ge)(Ge)(Ge), which leaves", "length_ang": 2.439, "bond_order": 0.78, "charge": -0.21}, {"atoms": "Si2–F1", "group": "F", "length_ang": 1.683, "bond_order": 0.53, "charge": -0.62, "hydrogen_bonds_accepted": 0, "angle_from_the_leaving_atom": 90}, {"atoms": "Si2–F3", "group": "F", "length_ang": 1.645, "bond_order": 0.57, "charge": -0.61, "hydrogen_bonds_accepted": 0, "angle_from_the_leaving_atom": 104}, {"atoms": "Si2–F4", "group": "F", "length_ang": 1.666, "bond_order": 0.56, "charge": -0.6, "hydrogen_bonds_accepted": 0, "angle_from_the_leaving_atom": 157}, {"atoms": "Si2–O9", "group": "O(O)", "length_ang": 1.76, "bond_order": 0.58, "charge": -0.54, "hydrogen_bonds_accepted": 1, "angle_from_the_leaving_atom": 84}, {"atoms": "Si2–O13", "group": "OH₂", "length_ang": 3.04, "bond_order": 0.06, "charge": -0.81, "hydrogen_bonds_accepted": 0, "angle_from_the_leaving_atom": 86}], "other_imaginary_modes_counted_as_real_per_cm": ["8i"]}, "intermediate 1", "saddle 1", "the products' complex"], "barrier_at_25_C_kJ_per_mol": {"ωB97M-V": 56.1, "PBE0-D3(BJ)": 54.5, "r²SCAN-D4": 37.7, "LC-ωPBE-D3(BJ)": 71.0, "ωB97M-V in C-PCM": 61.2}}, "net_reaction": {"about": "That bond's reaction with the neutral reagent, between separate molecules in the continuum with no explicit water, each at 1 mol/L but for water, which is pure. The path's own products may differ from these, as by taking up water. Against eight measured equilibria, ωB97M-V's net reactions are 28 kJ/mol (109%) too favourable for the four in which HF replaces a borate's OH, and 6 (47%) off on average for the rest.", "smiles": "F[Si](F)(F)[Ge]([GeH3])([GeH3])[GeH3] + OO >> F[Si](F)(F)[O][Ge]([GeH3])([GeH3])[GeH3] + O", "free_energy_at_25_C_kJ_per_mol": {"ωB97M-V": -448.4, "PBE0-D3(BJ)": -429.7, "r²SCAN-D4": -443.6, "LC-ωPBE-D3(BJ)": -440.9, "ωB97M-V in C-PCM": -447.9}, "energy_without_thermal_terms_by_ωB97M-V_kJ_per_mol": -461.0}, "other_saddles_or_held_points": {"about": "These are the structures' own B3LYP-D4 energies, with no thermal terms, above the reactants' complex. None is on the paths above.", "list": [{"between": ["the products' complex", "intermediate 3"], "is_a_saddle": true, "energy_kJ_per_mol": -53.7, "changing_bonds_ang": ["Si–Ge 2.54", "Ge–O 2.55", "O–O 1.68"]}, {"between": ["intermediate 2", "an adduct"], "is_a_saddle": true, "energy_kJ_per_mol": -5.4, "changing_bonds_ang": ["O–H 1.45", "O–H 1.06", "O–H 1.51", "O–H 1.18", "O–H 1.24", "O–H 1.03"]}, {"between": ["intermediate 1", "an adduct"], "is_a_saddle": true, "energy_kJ_per_mol": -1.0, "changing_bonds_ang": ["O–H 1.24", "O–H 1.18"]}, {"between": ["the reactants' complex", "an adduct"], "is_a_saddle": false, "energy_kJ_per_mol": 16.0, "changing_bonds_ang": ["Si–O 3.37"]}]}, "starts_in_the_search": 7170, "doubts": ["Some of these results are doubtful; see the notes after them."], "series": ["SiF₃ bound to a larger piece of Si or SiGe, in which what changes is the group that leaves", "SiF₃–Ge(GeH₃)₃ with each etchant"], "structures_ang": {"the separate cluster": ["F 1.381 2.529 -1.550", "Si 0.359 2.199 -0.351", "F -0.966 3.034 -0.725", "F 0.973 2.987 0.911", "Ge -0.016 -0.105 0.017", "Ge 2.185 -1.148 0.171", "Ge -1.272 -0.265 2.104", "Ge -1.291 -0.909 -1.905", "H 1.997 -2.652 0.444", "H 2.993 -0.519 1.321", "H 2.951 -0.962 -1.153", "H -1.559 -1.750 2.393", "H -0.448 0.329 3.263", "H -2.604 0.498 1.982", "H -0.506 -0.660 -3.206", "H -1.530 -2.421 -1.736", "H -2.648 -0.184 -1.979"], "the reactants' complex": ["F -1.989 -1.068 0.735", "Si -0.976 -1.498 -0.438", "F -1.570 -0.897 -1.809", "F -1.354 -3.068 -0.609", "Ge 1.353 -1.352 -0.028", "Ge 1.658 -0.431 2.211", "Ge 2.193 -3.642 -0.154", "Ge 2.373 0.049 -1.747", "O -1.725 2.046 0.195", "O -0.594 1.264 -0.299", "O -1.894 1.281 2.711", "O -1.236 4.491 -0.628", "O -3.669 1.306 -1.442", "H 3.100 -0.715 2.675", "H 0.673 -1.079 3.202", "H 1.427 1.093 2.188", "H 1.932 -4.237 -1.553", "H 1.505 -4.531 0.901", "H 3.712 -3.637 0.110", "H 3.846 -0.371 -1.916", "H 2.319 1.532 -1.338", "H 1.644 -0.133 -3.092", "H 0.135 1.557 0.273", "H -1.816 0.317 2.660", "H -1.846 1.578 1.749", "H -1.508 4.513 -1.556", "H -1.429 3.547 -0.325", "H -2.932 1.582 -0.815", "H -3.330 0.501 -1.860"], "held point 1": ["F 1.628 -0.919 -1.843", "Si 1.861 -0.177 -0.434", "F 1.715 -1.338 0.667", "F 3.444 0.131 -0.439", "Ge 0.562 1.773 -0.085", "Ge -0.896 2.040 -2.025", "Ge -0.670 1.540 2.009", "Ge 2.172 3.607 0.036", "O -1.316 -1.282 -0.277", "O -2.743 -1.164 -0.580", "O -0.381 -3.305 -1.573", "O 0.157 -4.441 0.944", "O -1.221 -2.282 2.099", "H -0.356 1.250 -3.232", "H -2.322 1.551 -1.697", "H -0.971 3.534 -2.395", "H -2.116 1.093 1.730", "H -0.693 2.909 2.717", "H 0.018 0.515 2.931", "H 1.404 4.929 0.232", "H 2.994 3.693 -1.265", "H 3.136 3.407 1.223", "H -2.814 -0.252 -0.911", "H 0.405 -2.971 -2.030", "H -0.774 -2.483 -1.103", "H 0.044 -4.131 0.016", "H -0.277 -3.728 1.465", "H -1.272 -1.841 1.176", "H -0.722 -1.658 2.646"], "intermediate 1": ["F -1.440 2.769 1.148", "Si -1.693 1.143 1.066", "F -2.239 0.622 2.527", "F -3.288 1.410 0.526", "Ge -1.322 -0.318 -0.823", "Ge -0.915 0.978 -2.850", "Ge -3.356 -1.609 -1.223", "Ge 0.522 -1.893 -0.551", "O -0.008 0.782 1.440", "O 0.522 1.362 2.683", "O 1.955 1.801 -0.152", "O 3.899 0.182 0.882", "O 2.322 -0.651 2.967", "H -1.956 2.108 -3.014", "H 0.486 1.634 -2.834", "H -0.988 0.086 -4.111", "H -3.839 -2.310 0.068", "H -4.510 -0.712 -1.723", "H -3.123 -2.707 -2.286", "H 0.594 -2.431 0.897", "H 0.356 -3.114 -1.488", "H 1.886 -1.249 -0.877", "H 1.188 0.657 2.904", "H 1.189 1.433 0.355", "H 1.730 1.644 -1.082", "H 3.238 0.764 0.427", "H 4.036 -0.558 0.270", "H 1.827 -1.416 2.633", "H 2.928 -0.406 2.221"], "saddle 1": ["F 0.570 1.739 -3.312", "Si -0.383 0.986 -2.198", "F -0.778 -0.243 -3.209", "F -1.547 2.137 -2.262", "Ge -1.522 -0.146 -0.227", "Ge -1.811 1.312 1.706", "Ge -0.458 -2.208 0.536", "Ge -3.769 -0.751 -1.007", "O 0.736 0.846 -0.974", "O 2.296 1.378 -1.183", "O 2.991 -0.689 1.954", "O 3.261 -1.186 -0.748", "O 2.373 1.953 1.474", "H -0.459 1.606 2.400", "H -2.740 0.699 2.781", "H -2.419 2.675 1.298", "H 0.338 -1.993 1.845", "H -1.478 -3.337 0.817", "H 0.538 -2.747 -0.519", "H -4.626 -1.375 0.121", "H -4.536 0.483 -1.541", "H -3.702 -1.783 -2.157", "H 2.706 0.479 -1.125", "H 2.160 -1.130 2.192", "H 2.749 0.268 1.866", "H 2.534 -1.783 -0.985", "H 3.188 -1.090 0.235", "H 2.344 1.831 0.489", "H 1.446 2.074 1.734"], "the products' complex": ["F -2.698 -0.919 0.818", "Si -1.238 -1.693 0.434", "F -1.531 -2.792 1.623", "F 0.191 -2.581 0.038", "Ge 1.430 -0.014 0.566", "Ge 1.860 -0.307 -1.825", "Ge 2.616 -1.601 2.000", "Ge 1.764 2.290 1.314", "O -1.319 2.396 -1.531", "O -0.374 -0.334 0.815", "O -1.837 -1.975 -1.112", "O -1.737 1.960 1.234", "O -2.675 0.181 -2.586", "H 2.708 0.858 -2.378", "H 0.522 -0.345 -2.588", "H 2.617 -1.625 -2.090", "H 3.801 -0.917 2.716", "H 3.166 -2.792 1.190", "H 1.644 -2.138 3.072", "H 3.283 2.566 1.318", "H 1.089 3.314 0.381", "H 1.231 2.497 2.747", "H -2.674 1.749 1.356", "H -2.423 -0.608 -2.047", "H -3.632 0.272 -2.464", "H -1.293 1.078 1.145", "H -1.221 -2.464 -1.678", "H -1.470 2.320 -0.564", "H -1.797 1.623 -1.907"], "held point 2": ["F -2.400 0.701 -0.012", "Si -2.117 -0.757 0.596", "F -3.402 -1.605 0.110", "F -2.355 -0.612 2.179", "Ge -0.142 -1.875 -0.069", "Ge 1.878 -1.017 0.990", "Ge -0.082 -1.749 -2.508", "Ge -0.535 -4.190 0.618", "O 0.447 2.860 -0.298", "O 0.315 1.944 -1.431", "O 3.036 3.232 -0.082", "O -1.880 4.096 -0.274", "O -0.140 1.610 1.953", "H 3.012 -2.001 0.635", "H 1.713 -0.971 2.518", "H 2.245 0.378 0.457", "H 0.840 -2.867 -3.032", "H 0.460 -0.387 -2.978", "H -1.499 -1.957 -3.079", "H 0.667 -5.046 0.175", "H -1.815 -4.739 -0.042", "H -0.681 -4.284 2.150", "H 0.656 1.104 -1.080", "H 3.376 2.377 0.220", "H 2.039 3.091 -0.163", "H -0.976 3.649 -0.299", "H -1.710 5.014 -0.530", "H -1.018 1.936 2.194", "H 0.068 2.066 1.081"], "intermediate 2": ["F 0.407 -0.244 -2.292", "Si -0.692 -1.245 -1.336", "F -0.531 -2.407 -2.496", "F -1.726 -2.280 -0.451", "Ge 0.844 -1.108 0.499", "Ge -0.187 -1.729 2.620", "Ge 1.859 1.091 0.798", "Ge 2.703 -2.650 0.133", "O -1.221 2.401 -2.491", "O 0.205 2.391 -2.706", "O -1.460 3.244 0.022", "O -1.945 -0.160 -1.554", "O -2.751 0.974 0.837", "H -1.417 -0.842 2.933", "H -0.675 -3.196 2.612", "H 0.793 -1.573 3.806", "H 3.041 1.011 1.793", "H 2.404 1.671 -0.525", "H 0.857 2.114 1.384", "H 3.466 -2.309 -1.167", "H 2.209 -4.110 0.013", "H 3.720 -2.597 1.297", "H 0.423 1.441 -2.553", "H -0.576 3.242 0.422", "H -1.913 2.455 0.416", "H -2.534 0.479 0.011", "H -1.710 0.677 -2.010", "H -1.299 2.771 -1.559", "H -2.295 0.489 1.543"], "saddle 2": ["F 1.440 2.423 -1.110", "Si 1.709 0.958 -0.273", "F 2.410 0.280 -1.693", "F 3.288 1.446 0.205", "Ge -0.459 -0.010 -1.046", "Ge -1.061 0.918 -3.233", "Ge -0.519 -2.423 -1.469", "Ge -2.484 0.355 0.284", "O 1.922 -0.633 0.616", "O 3.068 -0.734 1.541", "O 0.189 -1.582 2.207", "O -0.188 0.609 3.136", "O 1.022 1.690 1.197", "H -2.347 0.301 -3.844", "H -1.308 2.448 -3.174", "H 0.059 0.707 -4.285", "H 0.741 -2.915 -2.227", "H -0.579 -3.249 -0.157", "H -1.736 -2.885 -2.314", "H -2.630 -0.673 1.437", "H -3.793 0.252 -0.544", "H -2.508 1.754 0.954", "H 3.577 0.067 1.293", "H -0.595 -1.896 1.722", "H 0.864 -1.265 1.492", "H -1.125 0.864 3.124", "H -0.081 -0.561 2.719", "H 0.272 1.118 2.357", "H 0.854 2.635 1.085"], "intermediate 3": ["F -2.020 1.285 -1.263", "Si -0.458 0.761 -1.646", "F -1.045 -0.277 -2.858", "F -0.241 2.005 -2.785", "Ge -0.466 -1.046 0.043", "Ge -2.656 -1.367 1.086", "Ge 1.109 -0.802 1.900", "Ge 0.068 -3.250 -0.876", "O 1.243 0.256 -1.809", "O 2.179 1.137 -2.548", "O 0.094 2.080 -0.322", "O -1.352 2.228 1.913", "O 2.762 2.157 -0.029", "H -3.150 -0.085 1.811", "H -2.692 -2.496 2.147", "H -3.748 -1.705 0.040", "H 0.826 0.436 2.787", "H 1.114 -2.024 2.853", "H 2.566 -0.642 1.393", "H -0.908 -3.656 -2.009", "H 0.013 -4.389 0.175", "H 1.491 -3.290 -1.489", "H 1.566 1.755 -2.999", "H 1.063 2.090 -0.088", "H -0.442 2.119 0.520", "H -0.757 1.957 2.631", "H -2.023 1.524 1.885", "H 2.814 1.846 -0.961", "H 3.049 1.395 0.500"], "saddle 3": ["F 1.451 2.258 -1.300", "Si 1.839 0.746 -0.671", "F 2.734 0.216 -1.946", "F 3.042 1.455 0.238", "Ge -0.414 -0.040 -1.177", "Ge -0.984 0.930 -3.352", "Ge -0.506 -2.458 -1.511", "Ge -2.301 0.520 0.264", "O 1.910 -0.682 0.355", "O 3.204 -1.052 0.956", "O 0.297 -1.759 2.268", "O -0.241 0.514 3.671", "O 0.572 2.239 1.655", "H -2.252 0.281 -3.959", "H -1.254 2.450 -3.251", "H 0.160 0.739 -4.376", "H 0.747 -2.966 -2.263", "H -0.581 -3.233 -0.175", "H -1.740 -2.878 -2.346", "H -2.308 -0.291 1.577", "H -3.623 0.211 -0.477", "H -2.328 2.021 0.635", "H 3.539 -0.189 1.265", "H -0.496 -2.111 1.835", "H 0.826 -1.371 1.530", "H -1.202 0.593 3.767", "H -0.105 -0.347 3.200", "H 0.243 1.646 2.370", "H -0.230 2.556 1.216"]}, "notes_on_the_results": {"doubts": ["Another path's highest level is nearly as low, and its barrier differs by over 10 kJ/mol. Which of the two is taken is uncertain.", "The highest point of the climb is held point 1, and no saddle, so the barrier is only a rough one."]}, "run_times": ["search by a learned potential (OrbMol-v2) plus a model of solvation (29 atoms): 746 s on 32 vCPUs (Intel Xeon).", "convergence of saddles, with the descents to their ends, by B3LYP-D4 in C-PCM water, in PySCF, 10 runs (29 atoms): 697 to 1,784 s each on 16 vCPUs (AMD EPYC, Intel Xeon).", "relaxation of the lowest candidates by B3LYP-D4 in C-PCM water, in PySCF, 5 runs (29 atoms): 680 to 1,118 s each on 16 vCPUs (AMD EPYC).", "vibrations by B3LYP-D4 in C-PCM water, in PySCF, 10 runs (29 atoms): 1,325 to 3,253 s each on 32 vCPUs (AMD EPYC, Intel Xeon).", "def2-TZVPD single points in PySCF, in four functionals in SMD water, and in ωB97M-V also in C-PCM and a vacuum, 13 runs (29 atoms): 986 to 2,867 s each on 8 vCPUs (AMD EPYC, Intel Xeon).", "search by a learned potential (OrbMol-v2) plus a model of solvation, 3 runs (12 to 18 atoms): 29 to 329 s each on 16 vCPUs (AMD EPYC).", "relaxation of the lowest candidates by B3LYP-D4 in C-PCM water, in PySCF, 2 runs (17 to 18 atoms): 483 to 614 s each on 8 vCPUs (AMD EPYC).", "vibrations by B3LYP-D4 in C-PCM water, in PySCF, 2 runs (17 to 18 atoms): 472 to 594 s each on 16 vCPUs (AMD EPYC).", "relaxation of the lowest candidates by B3LYP-D4 in C-PCM water, in PySCF, 3 runs (3 to 12 atoms): 17 to 139 s each on 4 vCPUs (AMD EPYC).", "vibrations by B3LYP-D4 in C-PCM water, in PySCF, 3 runs (3 to 12 atoms): 7 to 170 s each on 4 vCPUs (AMD EPYC).", "search by a learned potential (OrbMol-v2) plus a model of solvation, 2 runs (3 to 4 atoms): 10 to 60 s each on 4 vCPUs (AMD EPYC).", "def2-TZVPD single points in PySCF, in four functionals in SMD water, and in ωB97M-V also in C-PCM and a vacuum, 5 runs (3 to 18 atoms): 18 to 641 s each on 4 vCPUs (AMD EPYC, Intel Xeon)."]}